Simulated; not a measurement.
{"material": "amorphous SiO₂/largely crystalline HfO₂ with an oxide layer of 75% Lu and 25% P", "family": "dipole layers between amorphous silica and largely crystalline hafnia", "design": {"dopant": "Lu", "codopant": "P", "share": 25}, "added_cations_1e14_per_cm2": {"Lu": 5.44, "P": 1.81}, "method": "Learned potentials made this structure. NEP89 quenched the two films, and PET-MAD relaxed them, and then, with every mass set to 25 u, melted the middle of the stack at 5000 K, held it at 3200 K for 4.5 ps, cooled it to 1400 K in 9 ps and then to 100 K, and relaxed it. r²SCAN at 500 eV (PAW, Γ point, dipole correction) then relaxed it for up to 12 steps, towards 0.12 eV/Å. Atoms tagged 0 stayed where the potentials put them, and those tagged 2 moved as one body. The undoped stacks' and crystalline oxides' values were calculated beforehand in the DFT code, with the same PAW files. A threshold shift is the vacuum step of a blank, which is the same stack with a layer of HfO₂, less this stack's. In trials with P alone, no chain of bonds joined the silica to the hafnia in 3 of 16 cells. The shift of such a cell is that of two separate faces with the oxide between them, and not of a bonded gate stack.", "check_against_measurements": "This method missed its check: for six elements, differences between mean shifts were 0.32 V off, where 0.25 was allowed and predicting no change gives 0.44. That supports a large change's direction, and not its size. The other quantities are unchecked. No measured shift was compared for Lu. No measured shift was compared for P.", "limits": "There is no silicon channel, gate metal or fixed charge, and the layer was put at the interface by hand. The potentials have no explicit long-range electrostatics. PET-MAD's energies favour large dipoles more than r²SCAN's do, so it probably exaggerates differences between layers. The slab's free faces can set its gap. The melt's height is fixed by an assumed volume for each oxide, which the added thickness mostly repeats.", "note": "This is one small glass. Its step scatters from glass to glass by 0.6 to 1.2 V, depending on the layer, so only the mean of many is a prediction. A state's shares are as the DFT code divides it among the atoms, and another division would give other shares.", "zero_of_the_shifts": "The blank only adds HfO₂ to HfO₂, which should shift nothing, yet its vacuum step lies 0.26 ± 0.05 V from that of the stack with no layer, for an unknown cause. So the zero of these shifts is unsure by about that much, and those from the blank were mostly more negative than the measured ones.", "threshold_shift_of_all_cells_V": {"mean": -0.301, "standard_error": 0.088, "cells": 125, "mean_from_the_stack_with_no_layer": -0.046}, "r2SCAN": {"vacuum_step_hafnia_less_silica_eV": -0.35, "slab_gap_eV": 4.393, "highest_filled_state_shares": {"Si": 0.0, "O": 0.94, "Hf": 0.03, "Lu": 0.03, "P": 0.0}, "lowest_empty_state_shares": {"Si": 0.32, "O": 0.62, "Hf": 0.04, "Lu": 0.02, "P": 0.0}, "threshold_shift_V": -0.271, "largest_force_left_eV_per_angstrom": 0.089, "dopants": {"Lu": {"effective_coordination_number": 5.01, "oxygen_bond_angstrom": 2.209, "share_of_its_oxygens_on_Si": 0.64, "share_of_its_oxygens_on_Hf": 0.39}, "P": {"effective_coordination_number": 3.92, "oxygen_bond_angstrom": 1.533, "share_of_its_oxygens_on_Si": 0.38, "share_of_its_oxygens_on_Hf": 0.12}}, "Si_O_Si_bridges": 39, "oxygens_on_one_Si": 19, "O_O_bonds": 0}, "structure_from_the_learned_potentials": {"cell_angstrom": [10.5, 10.5, 30.0], "elements": "Si O O Si Si O O O O Si O O O Si O Si O Si O O O O Si O Si Si Si Si O O Si O O O Si Si Si Si O O O O Si O O O Si O O O O O O O O Si O O O O O O O O O Si O Si O Si O Si O O O Hf O O Hf O Hf Hf Hf O O Hf Hf O Hf O O O Hf O Hf O O O O O Hf Hf O O Hf O Hf O O O O O O Hf Hf O O Hf O O O O O Hf O Hf O O O Hf O Hf O O O Hf Hf O O Hf O O O O O O O Lu O Lu Lu O O P Lu O O O O P O Lu O O Lu O", "tags": "0111101011101010110111000111001100110100100001010011111111011110001000012122112121212112222112111121222122111121111221221211222222122112121121211111111111111111111111", "positions_angstrom": [[6.169, 8.598, 8.746], [10.498, 3.596, 12.764], [9.92, 3.129, 10.092], [8.698, 10.036, 11.311], [7.824, 6.033, 12.034], [3.147, 6.063, 6.987], [2.263, 8.677, 13.727], [7.966, 6.501, 6.244], [3.092, 2.72, 12.245], [8.804, 8.546, 16.499], [4.531, 4.387, 13.783], [3.481, 0.656, 8.407], [3.982, 7.696, 16.557], [1.668, 5.991, 7.678], [9.461, 8.592, 10.723], [1.436, 3.488, 6.378], [4.568, 1.746, 14.108], [3.616, 3.034, 13.747], [7.749, 8.847, 8.938], [0.41, 9.622, 19.549], [5.124, 0.692, 10.469], [3.942, 6.696, 12.677], [9.06, 3.06, 6.724], [9.16, 4.525, 7.368], [2.323, 1.757, 8.595], [9.856, 4.134, 11.396], [4.909, 5.393, 12.559], [1.474, 6.195, 10.656], [2.502, 4.258, 5.365], [5.231, 5.897, 5.587], [8.565, 7.67, 9.707], [8.822, 6.871, 12.936], [0.892, 1.212, 9.116], [1.892, 6.64, 9.157], [5.472, 9.719, 11.141], [0.862, 1.433, 17.082], [6.396, 6.218, 6.731], [3.142, 8.084, 12.502], [6.425, 4.864, 7.668], [9.197, 1.808, 7.757], [4.232, 9.275, 12.146], [5.918, 7.503, 7.587], [6.14, 3.351, 7.091], [2.119, 2.193, 7.042], [5.834, 2.175, 8.161], [3.028, 2.876, 9.593], [3.899, 4.96, 6.015], [10.467, 5.658, 10.903], [10.445, 3.09, 5.784], [4.702, 3.563, 6.342], [1.797, 7.556, 11.566], [2.296, 4.912, 11.105], [7.583, 6.758, 10.586], [0.009, 1.699, 15.722], [6.389, 5.917, 12.752], [3.313, 3.685, 10.961], [4.73, 4.486, 11.186], [9.002, 0.682, 10.185], [7.493, 2.953, 6.209], [5.496, 5.006, 17.2], [5.39, 8.404, 10.148], [9.506, 10.062, 12.686], [1.792, 0.015, 17.101], [9.209, 6.753, 8.575], [0.376, 6.528, 6.757], [5.028, 0.92, 8.826], [7.061, 9.845, 11.58], [9.854, 1.72, 9.24], [5.696, 10.062, 8.326], [9.309, 6.097, 7.127], [1.32, 4.409, 7.738], [2.896, 6.965, 17.598], [7.376, 10.16, 22.817], [2.315, 5.42, 17.525], [2.122, 2.425, 24.583], [5.627, 3.796, 23.107], [9.049, 3.768, 16.57], [3.81, 3.831, 19.115], [3.878, 6.38, 24.21], [2.208, 6.3, 20.728], [2.126, 3.795, 23.11], [5.661, 10.334, 19.391], [9.126, 9.047, 23.11], [4.202, 6.522, 18.719], [5.629, 5.235, 24.634], [7.436, 2.274, 20.492], [9.085, 4.842, 18.268], [7.375, 7.635, 22.626], [0.378, 6.382, 24.21], [0.373, 7.634, 22.626], [9.126, 7.676, 24.583], [5.666, 8.864, 20.999], [2.37, 10.082, 19.146], [5.628, 10.485, 24.633], [1.696, 4.831, 19.453], [2.045, 7.872, 18.684], [5.657, 3.565, 20.908], [9.074, 3.443, 21.066], [2.123, 7.675, 24.585], [1.872, 2.619, 17.44], [2.125, 9.046, 23.111], [7.378, 6.381, 24.209], [3.871, 7.634, 22.627], [2.306, 8.901, 21.006], [0.376, 1.132, 24.208], [0.376, 10.159, 22.82], [0.144, 2.14, 20.481], [5.6, 6.298, 20.734], [4.139, 9.053, 19.036], [7.418, 6.183, 18.87], [0.372, 2.383, 22.624], [4.007, 0.99, 18.927], [4.984, 2.149, 16.55], [5.697, 4.849, 19.249], [7.218, 7.555, 20.466], [9.126, 10.485, 24.633], [3.87, 2.383, 22.624], [0.559, 7.741, 20.366], [0.378, 4.911, 22.82], [2.127, 10.484, 24.634], [2.03, 3.533, 20.975], [5.624, 2.426, 24.579], [10.188, 1.228, 18.261], [3.864, 7.534, 20.484], [2.129, 5.233, 24.635], [3.877, 1.132, 24.208], [9.123, 2.426, 24.579], [3.876, 4.91, 22.82], [5.624, 7.676, 24.582], [9.126, 3.797, 23.108], [5.677, 1.114, 20.867], [7.377, 1.133, 24.206], [3.876, 10.159, 22.82], [9.039, 0.9, 20.597], [1.663, 7.487, 16.278], [5.626, 9.047, 23.109], [3.818, 2.29, 20.481], [7.372, 2.386, 22.623], [1.987, 1.142, 20.404], [9.02, 9.981, 18.912], [9.127, 5.235, 24.633], [9.054, 8.45, 20.801], [7.377, 4.912, 22.818], [10.134, 6.012, 16.798], [8.688, 10.144, 16.728], [10.436, 6.031, 19.507], [7.452, 3.631, 18.92], [2.926, 9.31, 15.649], [7.499, 7.784, 16.019], [5.978, 7.099, 17.191], [10.372, 8.175, 12.958], [7.035, 8.842, 18.878], [4.788, 10.319, 15.625], [5.347, 1.231, 15.397], [3.625, 3.721, 16.886], [7.313, 0.956, 18.693], [2.477, 3.311, 14.85], [0.076, 3.642, 19.065], [10.013, 8.103, 15.332], [0.374, 6.812, 15.772], [8.307, 4.516, 11.691], [0.295, 3.695, 14.819], [6.842, 1.294, 15.18], [0.625, 6.0, 14.514], [8.296, 1.77, 16.708], [9.429, 8.2, 17.953]]}, "structure_after_r2SCAN": {"cell_angstrom": [10.5, 10.5, 30.0], "elements": "Si O O Si Si O O O O Si O O O Si O Si O Si O O O O Si O Si Si Si Si O O Si O O O Si Si Si Si O O O O Si O O O Si O O O O O O O O Si O O O O O O O O O Si O Si O Si O Si O O O Hf O O Hf O Hf Hf Hf O O Hf Hf O Hf O O O Hf O Hf O O O O O Hf Hf O O Hf O Hf O O O O O O Hf Hf O O Hf O O O O O Hf O Hf O O O Hf O Hf O O O Hf Hf O O Hf O O O O O O O Lu O Lu Lu O O P Lu O O O O P O Lu O O Lu O", "tags": "0111101011101010110111000111001100110100100001010011111111011110001000012122112121212112222112111121222122111121111221221211222222122112121121211111111111111111111111", "positions_angstrom": [[6.169, 8.598, 8.746], [10.562, 3.55, 12.702], [9.915, 3.141, 10.053], [8.713, 10.047, 11.309], [7.874, 6.039, 12.035], [3.147, 6.063, 6.987], [2.281, 8.677, 13.655], [7.966, 6.501, 6.244], [3.204, 2.674, 12.118], [8.985, 8.424, 16.365], [4.6, 4.344, 13.68], [3.481, 0.656, 8.407], [4.184, 7.595, 16.392], [1.668, 5.991, 7.678], [9.48, 8.613, 10.7], [1.436, 3.488, 6.378], [4.769, 1.704, 13.903], [3.746, 2.954, 13.615], [7.749, 8.847, 8.938], [0.593, 9.5, 19.375], [5.136, 0.693, 10.463], [3.984, 6.691, 12.645], [9.06, 3.06, 6.724], [9.16, 4.525, 7.368], [2.323, 1.757, 8.595], [9.88, 4.123, 11.375], [4.966, 5.398, 12.499], [1.5, 6.173, 10.651], [2.502, 4.258, 5.365], [5.231, 5.897, 5.587], [8.576, 7.681, 9.704], [8.895, 6.871, 12.912], [0.892, 1.212, 9.116], [1.892, 6.64, 9.157], [5.494, 9.724, 11.136], [1.041, 1.338, 16.939], [6.396, 6.218, 6.731], [3.177, 8.068, 12.455], [6.425, 4.864, 7.668], [9.197, 1.808, 7.757], [4.255, 9.274, 12.13], [5.918, 7.503, 7.587], [6.14, 3.351, 7.091], [2.119, 2.193, 7.042], [5.834, 2.175, 8.161], [3.058, 2.918, 9.516], [3.899, 4.96, 6.015], [10.498, 5.637, 10.883], [10.445, 3.09, 5.784], [4.702, 3.563, 6.342], [1.843, 7.549, 11.52], [2.339, 4.904, 11.097], [7.612, 6.763, 10.59], [0.181, 1.598, 15.586], [6.433, 5.937, 12.748], [3.379, 3.707, 10.889], [4.784, 4.533, 11.097], [9.002, 0.686, 10.176], [7.493, 2.953, 6.209], [5.677, 4.866, 17.022], [5.398, 8.404, 10.147], [9.533, 10.079, 12.673], [1.963, -0.076, 16.958], [9.209, 6.753, 8.575], [0.376, 6.528, 6.757], [5.028, 0.92, 8.826], [7.079, 9.844, 11.571], [9.854, 1.72, 9.24], [5.696, 10.062, 8.326], [9.309, 6.097, 7.127], [1.32, 4.409, 7.738], [3.108, 6.857, 17.44], [7.559, 10.05, 22.638], [2.523, 5.318, 17.35], [2.306, 2.314, 24.404], [5.81, 3.686, 22.928], [9.209, 3.657, 16.411], [3.997, 3.718, 18.944], [4.061, 6.269, 24.031], [2.392, 6.187, 20.543], [2.309, 3.684, 22.931], [5.84, 10.226, 19.224], [9.309, 8.936, 22.931], [4.408, 6.415, 18.545], [5.812, 5.124, 24.455], [7.621, 2.159, 20.321], [9.262, 4.735, 18.115], [7.558, 7.524, 22.447], [0.561, 6.271, 24.031], [0.556, 7.523, 22.447], [9.309, 7.566, 24.404], [5.852, 8.757, 20.821], [2.551, 9.973, 19.001], [5.811, 10.374, 24.454], [1.884, 4.721, 19.276], [2.241, 7.758, 18.517], [5.839, 3.452, 20.73], [9.255, 3.34, 20.883], [2.306, 7.564, 24.406], [2.049, 2.522, 17.304], [2.308, 8.935, 22.932], [7.561, 6.271, 24.03], [4.054, 7.523, 22.448], [2.493, 8.789, 20.826], [0.559, 1.022, 24.029], [0.559, 10.049, 22.641], [0.325, 2.032, 20.306], [5.79, 6.182, 20.567], [4.32, 8.944, 18.868], [7.598, 6.071, 18.69], [0.555, 2.272, 22.445], [4.185, 0.882, 18.771], [5.132, 1.992, 16.365], [5.881, 4.732, 19.09], [7.394, 7.447, 20.285], [9.309, 10.374, 24.454], [4.053, 2.272, 22.445], [0.735, 7.623, 20.194], [0.561, 4.8, 22.641], [2.31, 10.373, 24.455], [2.212, 3.426, 20.79], [5.807, 2.316, 24.4], [10.37, 1.123, 18.113], [4.051, 7.424, 20.314], [2.312, 5.123, 24.456], [4.06, 1.022, 24.029], [9.306, 2.316, 24.4], [4.06, 4.799, 22.641], [5.807, 7.565, 24.402], [9.31, 3.686, 22.929], [5.863, 1.001, 20.698], [7.56, 1.022, 24.027], [4.059, 10.048, 22.641], [9.223, 0.788, 20.434], [1.862, 7.388, 16.13], [5.809, 8.936, 22.93], [3.998, 2.178, 20.31], [7.555, 2.275, 22.444], [2.163, 1.031, 20.247], [9.208, 9.864, 18.767], [9.31, 5.124, 24.454], [9.227, 8.343, 20.618], [7.56, 4.801, 22.639], [10.369, 5.852, 16.605], [8.873, 10.022, 16.576], [10.61, 5.922, 19.337], [7.64, 3.52, 18.754], [3.092, 9.23, 15.538], [7.698, 7.667, 15.839], [6.18, 6.963, 17.02], [10.443, 8.202, 12.905], [7.196, 8.719, 18.692], [4.965, 10.207, 15.339], [5.52, 1.126, 15.183], [3.817, 3.611, 16.719], [7.502, 0.845, 18.525], [2.617, 3.165, 14.736], [0.255, 3.541, 18.887], [10.209, 8.006, 15.218], [0.587, 6.712, 15.609], [8.341, 4.518, 11.697], [0.412, 3.631, 14.761], [7.018, 1.196, 14.987], [0.839, 5.942, 14.328], [8.456, 1.645, 16.557], [9.599, 8.053, 17.81]]}, "run_times": ["melt and quench of 2 cells with the learned potential PET-MAD, 64 runs (166 atoms): 4,031 to 7,036 s each on 4 vCPUs (AMD EPYC).", "r²SCAN relaxation, 126 runs (166 atoms): 109 to 1,159 s each on 16 vCPUs (AMD EPYC, Intel Xeon).", "HSE06 single point, 4 runs (166 atoms): 487 to 1,197 s each on 16 vCPUs (AMD EPYC, Intel Xeon)."]}